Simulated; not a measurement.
{"material": "amorphous Zr₇₆Si₂₄ oxynitride with 32% N", "nominal_atomic_percent": {"N": 20.25, "O": 43.04, "Si": 8.81, "Zr": 27.9}, "how_its_cells_were_made": "The learned potential PET-MAD-S 1.6 cooled 6 melts of about 98 atoms (starting temperature 3800 to 4400 K) at 83 to 260 K/ps, with its pressure corrected to DFT's, to 45% of their starting temperature, and then to 300 K in a few ps. VASP, in r²SCAN+rVV10 without spin, then relaxed each glass's atoms and volume at 0 K. Springs kept the hot anions from pairing. So fast a quench leaves more disorder than a real glass has, and the composition may really crystallise or unmix.", "cells": 6, "density": {"method": "The volume that VASP's r²SCAN+rVV10 gave after the learned potential's quench.", "known_error": "It was 4% from the measured density (root mean square) in 45 oxide glasses and dense films.", "g_per_cm3": 4.99}, "thermal_conductivity": {"method": "Calculated by the harmonic theory of Allen and Feldman, in r²SCAN+rVV10 without spin, by our plane-wave PAW DFT code. That relaxed each cell's atoms again at its volume, to 0.003 eV/Å, and found its force constants by perturbation theory, at 500 eV and Γ. They were interpolated to 4×4×4 wavevectors, with the long-ranged forces of the Born charges. A mode's diffusivity sums its couplings to the others by the heat flux, and we gave that sum's delta function a Gaussian's standard deviation of 1.2 to 1.3 meV, which is four spacings of the lower half of the modes. The modes have Bose–Einstein statistics, and the structure is frozen at every temperature. Anharmonicity, the long free paths of sound waves, any electrons' heat and a film's interfaces are left out.", "known_error": "It usually reads low, and it failed its check on films. For about 55 bulk oxide glasses at room temperature, it gave a median 0.8 of the measured value, and 0.65 to 1.1 for eight in ten. About a quarter of those were measured as diffusivities, which we multiplied by our own heat capacities. For 19 oxide and nitride films the median was 0.8 too, but that range was 0.5 to 1.6, and it predicted the changes between one laboratory's films no better than assuming none. In–Zn and In–Ga–Zn oxides read 0.45 to 0.75, and no oxide of Hf or Zr could be checked. Other temperatures are nearly unchecked, and the cold values can be much lower still, as Si₃N₄'s was at 100 K.", "numerical_tests": "In tests on three to fourteen oxide cells each, other k-points, a higher cutoff or HSE06 moved the value at 300 K by under 2%. Twice the atoms moved Al₂O₃'s by 2%, and SiO₂'s by −1 ± 8%. VASP's force constants, with our own sum, agreed within 3% in two cells.", "at_300_k_w_per_m_k": 0.954, "its_standard_error_over_the_cells": 0.02, "by_cell_at_300_k_w_per_m_k": {"1": 0.928, "2": 0.937, "3": 1.01, "4": 0.914, "5": 1.02, "6": 0.921}, "thermal_diffusivity_at_300_k_mm2_per_s": 0.405, "by_temperature_w_per_m_k": {"100 K": 0.457, "150 K": 0.648, "200 K": 0.785, "250 K": 0.883, "300 K": 0.954, "400 K": 1.04, "500 K": 1.09, "600 K": 1.12}}, "minimum_thermal_conductivity": {"method": "Cahill and Pohl's formula, for comparison, with the speeds of sound from Voigt's averages of VASP's r²SCAN+rVV10 elastic constants. For those a learned potential proposed how the ions follow a strain.", "known_error": "For about 75 oxides and nitrides, the value at 300 K was a median 1.0 times the measured one, and 0.7 to 1.6 for eight in ten. Such cells' Young's moduli average about a fifth under the measured ones, so the speeds are probably a tenth low.", "longitudinal_and_transverse_speeds_km_per_s": [6.19, 3.27], "at_300_k_w_per_m_k": 1.1, "at_high_temperature_w_per_m_k": 1.3}, "thermodynamics": {"method": "Our harmonic sums over the same r²SCAN+rVV10 modes of our DFT code, at constant volume.", "known_error": "They weren't checked against measurements. They leave out anharmonicity, expansion, the glass transition and the configurational entropy.", "heat_capacity_j_per_g_k": {"100 K": 0.174, "150 K": 0.278, "200 K": 0.36, "250 K": 0.424, "300 K": 0.472, "400 K": 0.536, "500 K": 0.574, "600 K": 0.597}, "vibrational_entropy_at_300_k_j_per_k_and_mole_of_atoms": 17.2, "zero_point_energy_mev_per_atom": 77.6}, "vibrations": {"method": "Our sums over the same harmonic r²SCAN+rVV10 modes and Allen–Feldman diffusivities of our DFT code, with the cells pooled. A participation ratio is 1 where all atoms share a mode's energy equally.", "known_error": "They weren't checked against measurements. In four cells of various glasses, VASP's wavenumbers agreed within about 5 cm⁻¹ (root mean square). So small a cell describes the lowest band poorly, and overstates a localised mode's participation ratio.", "columns": ["per cent of the modes", "their mean diffusivity in mm²/s", "per cent of the conductivity at 300 K", "their mean participation ratio at Γ", "per cent of the infrared intensity at Γ, by the Born charges of every cell"], "by_wavenumber_per_cm": {"0 to 100": [5.5, 0.832, 15.8, 0.26, 0.9], "100 to 200": [16.4, 0.513, 28.0, 0.32, 4.4], "200 to 300": [16.6, 0.402, 20.6, 0.41, 13.1], "300 to 400": [14.8, 0.314, 12.8, 0.42, 17.9], "400 to 500": [13.6, 0.312, 10.1, 0.37, 20.4], "500 to 600": [11.3, 0.299, 6.8, 0.32, 14.6], "600 to 700": [7.0, 0.291, 3.4, 0.27, 7.1], "700 to 800": [4.9, 0.208, 1.4, 0.17, 5.4], "800 to 900": [4.8, 0.142, 0.7, 0.11, 7.9], "900 to 1000": [3.8, 0.16, 0.5, 0.09, 5.9], "1000 to 1100": [1.1, 0.077, 0.1, 0.04, 1.9], "1100 to 1200": [0.2, 0.028, 0.0, 0.02, 0.4]}}, "dielectric_response": {"method": "Perturbation theory in r²SCAN+rVV10 by our DFT code, on a shifted 2×2×2 mesh, with the ions' part from the harmonic modes at Γ. One soft mode can dominate that part in a cell, so these are medians over every cell.", "known_error": "These weren't themselves checked against measurements. In 356 oxide cells both constants were a median 2% above those of a method in VASP, whose static constant erred by about 25% against measured oxides. That one was 1.6 to 1.8 times too high for five of nine films with much La or Zr, and only 0.4 to 0.6 of the four highest measured constants, those of Nb₂O₅, SrTa₂O₆, LaLuO₃ and a bismuth borate.", "electronic_dielectric_constant": 5.12, "static_dielectric_constant": 21.6, "mean_born_charges_e": {"N": -3.0, "O": -2.55, "Si": 3.45, "Zr": 5.0}}, "notes_on_the_results": {"remarks": ["1 of the 6 melts showed Bragg peaks at first, and ended amorphous only when cooled again, faster."]}, "run_times": ["r²SCAN+rVV10 relaxation, perturbation theory with a field and Allen–Feldman sums in our DFT code, 6 runs (98 to 101 atoms): 448 to 603 s each on 16 vCPUs (AMD EPYC)."]}